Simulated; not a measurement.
{"formula": "Sr2CaRh3O8", "space_group": "R3m", "property": "relaxed structure and formation energy", "method": {"name": "r²SCAN", "program": "dft", "known_error": "On oxides and halides in our tests, it missed measured formation enthalpies by 0.07 eV per atom and volumes by 1% on average. Its competing phases and elements may have used any of our builds. Put on one zero, their energies agreed within 0.13 meV per atom in nine of ten, but about one magnetic run in fifty ended in another state."}, "notes": ["A learned potential took the relaxation's first steps, and DFT finished it. No distortion of lower symmetry was looked for, except any that an order of spins or orbitals brings, so the crystal may be unstable against one.", "The hull is built from a list of measured and predicted phases of these elements, in the same method. Most of those were relaxed by a learned potential and then loosely by DFT, which in a few left the potential's cell as it was.", "In our tests the cohesive energies of 22 transition metals missed by 0.4 eV per atom on average, and a compound carries its elements' errors in proportion.", "A label such as Sr1 counts that element's sites, in the structure's order.", "The formation energy is relative to fcc Sr (ferromagnetic in r²SCAN, unlike the real metal; the moments lower that metal by about 8 meV per Sr atom), fcc Ca, fcc Rh and O₂ molecules.", "Our list of phases has no other structure of this formula, so none was compared.", "Its gap is called direct or indirect in the zone of the magnetic cell, which is twice as large as the crystal's primitive cell and folds its bands.", "r²SCAN can choose the wrong magnetic order, or give one to a crystal that really has none."], "caution": "Some of these results are doubtful; see the notes after them.", "structure": {"cell": {"a": 6.434, "c": 16.354}, "sites": [["Sr", "3a", 0, 0, 0], ["Sr", "3a", 0, 0, 0.3805], ["Ca", "3a", 0, 0, 0.6154], ["Rh", "9b", 0.1674, 0.8326, 0.8345], ["O", "3a", 0, 0, 0.2294], ["O", "3a", 0, 0, 0.7698], ["O", "9b", 0.1477, 0.8523, 0.1075], ["O", "9b", 0.1806, 0.8194, 0.5628]], "relaxed_in": "r²SCAN", "before_relaxation": {"source": "a calculated one from the Alexandria database", "space_group": "R3m", "cell": {"a": 6.531, "c": 16.445}, "sites": [["Sr", "3a", 0, 0, 0], ["Sr", "3a", 0, 0, 0.3816], ["Ca", "3a", 0, 0, 0.6138], ["Rh", "9b", 0.1673, 0.8327, 0.8347], ["O", "3a", 0, 0, 0.2296], ["O", "3a", 0, 0, 0.7701], ["O", "9b", 0.1478, 0.8522, 0.107], ["O", "9b", 0.1806, 0.8194, 0.5632]]}}, "values": {"formation_energy_eV_per_atom": -1.816, "energy_above_hull_meV_per_atom": 128, "cohesive_energy_eV_per_atom": 5.01, "band_gap_eV": 0.08, "gap_is_direct": true, "least_direct_gap_eV": 0.08, "density_g_per_cm3": 5.54, "volume_Å3_per_atom": 13.96, "magnetic_order": "antiferromagnetic", "kind_of_order_is_decided_in_this_method": true, "net_moment_μB_per_formula_unit": 0.0, "dimensions_of_bonding": 3, "is_polar": true, "nearest_neighbours_Å": {"Rh–O": 2.01, "Ca–O": 2.19, "Sr–O": 2.29}, "neighbours": {"Sr1": "6 O (3 at 2.40 and 3 at 2.41 Å)", "Sr2": "4 O (3 at 2.29 and 1 at 2.47 Å) [SrO₄ tetrahedron, angles 103 to 116°]", "Ca": "4 O (3 at 2.19 and 1 at 2.52 Å) [CaO₄ tetrahedron, uneven bonds, angles 106 to 113°]", "Rh": "6 O at 2.01 to 2.15 Å [RhO₆ octahedron, angles 78 to 102°]", "O1": "3 Rh at 2.11 Å and 1 Sr at 2.47 Å", "O2": "3 Rh at 2.15 Å and 1 Ca at 2.52 Å", "O3": "2 Rh at 2.01 Å (105° apart) and 2 Sr at 2.29 and 2.41 Å", "O4": "2 Rh at 2.05 Å, 1 Ca at 2.19 Å and 1 Sr at 2.40 Å"}, "shortest_distances_of_other_pairs_Å": {"Rh–Rh": 3.2, "Sr–Rh": 3.29, "Ca–Rh": 3.72, "Sr–Sr": 3.79, "Sr–Ca": 3.81}, "lowest_mixture_of_other_formulas": [{"formula": "Sr6Rh5O15", "space_group": "R32", "share_of_atoms": 0.464, "formation_energy_eV_per_atom": -1.992, "structure_is_from": "the Materials Project"}, {"formula": "CaRh2O4", "space_group": "Pnma", "share_of_atoms": 0.375, "formation_energy_eV_per_atom": -1.662, "structure_is_from": "the Materials Project"}, {"formula": "Sr3CaRhO6", "space_group": "R-3c", "share_of_atoms": 0.131, "formation_energy_eV_per_atom": -2.586, "structure_is_by_analogy": true}, {"formula": "CaRhO3", "space_group": "Cmcm", "share_of_atoms": 0.03, "formation_energy_eV_per_atom": -1.919, "structure_is_from": "the Materials Project"}], "energy_above_that_mixture_meV_per_atom": 128}, "notes_on_the_results": {"notes": ["Through its 6 O, Sr1 shares edges with 6 Rh, and corners with 3 Sr (Sr–O–Sr 108°) and 3 Ca. Through its 4 O, Sr2 shares corners with 3 Sr (Sr–O–Sr 108°) and 9 Rh. Through its 4 O, Ca shares corners with 3 Sr and 9 Rh. Through its 6 O, Rh shares edges with 2 Sr and 4 Rh, and corners with 3 Sr and 3 Ca.", "In r²SCAN, a gap as narrow as this crystal's is often half the real one, or less."]}, "run_times": {"relaxation_and_ground_state": ["The learned potential PET-MAD, first guess at the structure, which DFT may not use (14 atoms): 20 s on 4 vCPUs (Intel Xeon).", "r²SCAN single point, 5 runs (14 atoms): from 10 s (5×5×5 k-mesh, light settings) to 25 s (200 k-points, spin-polarised, light settings) on 4 vCPUs, summing to 84 s.", "r²SCAN single point, 8 runs (spin-polarised): from 8 s (28 atoms, 75 k-points, light settings) to 31 s (28 atoms, 256 k-points) on 16 vCPUs (AMD EPYC), summing to 2.7 min.", "r²SCAN relaxation (14 atoms, 6×6×6 k-mesh, spin-polarised, 5 steps): 27 s on 16 vCPUs (Intel Xeon).", "r²SCAN single point with band energies, 3 runs (28 atoms, 256 k-points, spin-polarised): from 38 s (bands at 20 k-points) to 61 s (bands at 57 k-points) on 16 vCPUs (AMD EPYC), summing to 2.5 min.", "Together these used 98 vCPU-minutes."]}}